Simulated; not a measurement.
{"fragment": "SiHCl2", "formula": "SiHCl2", "covered_by": "Ta*, 27 in the cell, or 17.7 a nm²", "face": "TaSi₂(10-12)", "about": "Part of a network of reactions for the thermal atomic layer deposition of TaSi2 on itself. The slab was cut from the crystal at rev-vdW-DF2's lattice (a = 4.800, c = 6.586 Å), and is 7.6 Å thick, with its lowest 52% of atoms held and Si outermost. In rev-vdW-DF2 it had the lowest surface energy of 24 endings of 6 low-index faces that aren't polar, each in its smallest cell, at chemical potentials midway between those of the film's equilibria with its two neighbouring solids. In rev-vdW-DF2's tests of this slab with Cl, CO and an adatom, a finer k-mesh than the energies' moved an energy of adsorption by up to 0.009 eV (0.6%), a wider cell (where the site was the same) by 0.01 eV (0.7%), and more held layers by 0.06 eV (3.8%), where the percentages are of those energies' mean size.", "method": "Plane-wave PAW DFT in our DFT code. rev-vdW-DF2 made the structures and vibrations, from starts that learned potentials proposed, and r²SCAN+rVV10, optB88-vdW and RPBE are single points on those structures. optB88-vdW is close kin to rev-vdW-DF2, so their agreement shows little. RPBE has no dispersion, so it binds large fragments too weakly, to the slab and to each other. A star marks what is adsorbed. Energies are electronic, with no zero-point energy unless they say so. PET-MAD ran with D3 dispersion. The slab is Ta27Si60, with its lowest 45 atoms held, in a cell of 1.53 nm² by 27.5 Å, with a dipole correction. Its k-mesh is 2×2 shifted for structures and 3×3 shifted for energies, which are extrapolated from a Gaussian smearing of 0.2 eV. Each energy had a search for lower electronic states. rev-vdW-DF2's also tested for a magnet, and the other methods have spin only where it found one. In a bond or a structure the slab's atoms are marked (s) and the layer's (l), and z is from the slab's highest atom under the layer alone. Atoms count as bonded within 1.22 times the sum of their covalent radii plus 0.1 Å, and hollows of different stacking aren't told apart. Wavenumbers are with the slab held still, so by the reduced mass the stretch of a bond to one of its atoms is too low, by up to about half where that atom is much the lighter. The layer is held still too, so the stretch of a heavy atom's bond to one of its light atoms can be several times too low. The layer serves as the surface. Its atoms stay near their places in the lowest arrangement found in which all touch the slab, and none of the slab's moves by over about 1.8 Å. Each energy is taken against that layer alone. Whatever the equation names is added to the whole layer. Whether such a layer would form, or last at a process's temperature, isn't tested here.", "the_layer_alone_in_rev-vdW-DF2": {"copies_by_their_bonds": {"Ta to 1 Si": 9, "Ta to 3 Si and 1 Ta": 4, "Ta to 3 Si and 2 Ta": 3, "Ta to 2 Si and 1 Ta": 3, "Ta to 4 Si and 3 Ta": 3, "Ta to 5 Si and 2 Ta": 3, "Ta to 2 Si": 2}, "contacts_of_bonding_length_between_copies": {"Ta–Ta": 88}, "it_rebuilds_the_face": "It moves atoms of the slab by up to about 1.7 Å."}, "known_errors": ["Against 9 binding energies of H, O and small molecules on Ru, Rh and Ir, derived from measurements, the mean absolute error was 0.33 eV (29% of the mean size) in rev-vdW-DF2, 0.49 (43%) in r²SCAN+rVV10, 0.33 (29%) in optB88-vdW and 0.29 (25%) in RPBE. In rev-vdW-DF2, all of them were too strong. RPBE's error is mostly that of NH₃ and two alkanes, which it binds too weakly or not at all. In rev-vdW-DF2, 7 differences between them of over 0.2 eV (0.61 on average) were 25% off, and 100% had the right sign. So rev-vdW-DF2 missed our pass mark (0.2 eV and 25%, with differences under 50% off and 85% right in sign). Trends between faces are barely tested. No measured case had a halogen, a precursor or a large ligand, or was on Mo or a compound.", "That check is of clean faces. Among spectators only two values were checked, water's binding among O on Ru and CO's barrier to burning among O on Rh (with 0.44 of a layer, against the measured 0.5), and the mean absolute error was 0.18 eV (20% of the mean size) in rev-vdW-DF2, 0.33 (37%) in r²SCAN+rVV10, 0.18 (21%) in optB88-vdW and 0.27 (30%) in RPBE. These are too few for a pass.", "A lower arrangement may exist. A fragment that is no step's reactant has seldom had such a start.", "Of 161 random states and tops on covered faces, a search twice as long from another seed found one lower by over 0.1 eV for 29 (18%), by 1.12 eV at most, and only a higher one for 25. It found one for 1 of the 2 that had none.", "In 14 random cases with no spin in the narrower cells, VASP's r²SCAN+rVV10 gave the saddles' heights over their two ends within 0.008 eV of this program's on average (1.0% of their mean size), and 0.04 eV at worst."], "search": "The learned potential PET-MAD relaxed 112 starts, and then 64 changes to the lowest. Another learned potential relaxed the lowest again, with more starts. DFT relaxed 2 of the proposed structures.", "reaction": "2 HCl(g) + SiH4(g) → SiHCl2* + 2.5 H2(g)", "its_energy_eV": {"covered": {"r²SCAN+rVV10": -4.25, "optB88-vdW": -4.07, "RPBE": -3.1, "signs": "agree"}}, "in_rev-vdW-DF2": {"bonded": "Si to 2 Ta; H to 1 Ta; Cl to 1 Ta", "bonds_to_the_slab_Å": {"Si2–Ta(l)": [2.59, 2.69], "H3–Ta(l)": [1.92], "Cl4–Ta(l)": [2.45]}, "own_bonds_Å": {"Cl1–Si2": 2.1, "Si2–H3": 1.65, "Si2–Cl4": 2.44}, "bader_charge_e": -0.92, "bader_charges_e": {"Cl1": -0.73, "Si2": 1.09, "H3": -0.62, "Cl4": -0.66}, "work_function_eV": {"the_layer_alone": 4.36, "with_it": 4.74}, "wavenumbers_cm-1": "52 65 77 102 134 186 224 276 482 501 1300 1415", "structure_Å": "Cl1 0.00 0.00 5.85; Si2 -0.29 -0.19 3.78; H3 0.49 1.23 3.46; Cl4 -2.34 1.14 3.82; Ta(l) 0.39 -2.16 2.24; Ta(l) 1.14 0.77 1.71; Ta(l) -2.49 1.59 1.41"}, "notes": ["So that value says nothing of the layer's effect, and isn't given."], "doubts": ["Some of these results are doubtful; see the notes after them."], "notes_on_the_results": {"doubts": ["In rev-vdW-DF2 1 of 2 starts of SiHCl2* didn't stay as they were. The lowest of those became SiHCl* + Cl*, 1.47 eV below the given state, which may be short-lived."]}, "run_times": ["a search for a fragment's layers with the learned potential PET-MAD (117 atoms): 2,686 s on 16 vCPUs (AMD EPYC).", "anneals by molecular dynamics, and relaxations with a learned potential, and not DFT (114 atoms): 105 s on one shared H100.", "relaxations with a learned potential, and not DFT, 2 runs (114 to 118 atoms): 2 to 19 s each on one shared H100.", "rev-vdW-DF2 relaxation of a slab in our DFT code, 6 runs (114 to 118 atoms): 230 to 847 s each on 16 vCPUs (AMD EPYC, Intel Xeon).", "rev-vdW-DF2 single point on a slab in our DFT code, with a search for lower electronic states, 2 runs (114 atoms): 65 to 702 s each on 16 vCPUs (AMD EPYC).", "a search for a fragment's poses with the learned potential PET-MAD (118 atoms): 1,786 s on 16 vCPUs (Intel Xeon).", "a run of our DFT code that needed more memory, 2 runs (114 to 118 atoms): 263 to 266 s each on 16 vCPUs (AMD EPYC).", "rev-vdW-DF2 single point on a slab in our DFT code, with a search for lower electronic states, 2 runs (114 to 118 atoms): 350 to 545 s each on 32 vCPUs (AMD EPYC, Intel Xeon).", "r²SCAN+rVV10 single point on a slab in our DFT code, with a search for lower electronic states, 2 runs (114 to 118 atoms): 786 to 891 s each on 16 vCPUs (Intel Xeon).", "optB88-vdW single point on a slab in our DFT code, with a search for lower electronic states, 2 runs (114 to 118 atoms): 197 to 466 s each on 16 vCPUs (AMD EPYC, Intel Xeon).", "RPBE single point on a slab in our DFT code, with a search for lower electronic states, 2 runs (114 to 118 atoms): 118 to 189 s each on 16 vCPUs (AMD EPYC).", "rev-vdW-DF2 force constants of an adsorbate by finite differences in our DFT code (118 atoms): 793 s on 16 vCPUs (AMD EPYC)."]}